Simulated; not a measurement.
{"formula": "CoNiZn6", "space_group": "I4/mmm", "property": "Bader charges", "method": {"name": "r²SCAN, with Bader's analysis of the density", "program": "our DFT code", "known_error": "In our tests on over 100 crystals, our DFT code's and VASP's mean charges of an element differed by 0.01 e in the median, and by about 0.3 e at most, in perchlorates, where our DFT code's match a calculation with all the electrons."}, "notes": ["Sites are numbered by element in the order of the structure's list, and are given only where an element's atoms differ by 0.05 e or more.", "A Bader charge is not an oxidation state: in a salt it's usually smaller, and in an alloy it also counts how the atoms share the space.", "Our own script averages the atoms' charges, and gives any maximum of the density on a bond between two like atoms of a non-metal or metalloid to those atoms.", "Electrons between the atoms, as in an electride, count as an atom's unless the density has a maximum there.", "The remaining notes are on the crystal's structure and ground state.", "r²SCAN puts the magnetic metals Cr, Fe and Co too low in energy beside many of their compounds, so one that has been made can seem unstable, most of all where that element is among its competing phases.", "r²SCAN can give a metal moments that are too large, or that the real one lacks, and can choose the wrong order."], "caution": "The crystal's structure or ground state is in some doubt; see the notes after the results.", "values": {"mean_charges_e": {"Co": -0.07, "Ni": -0.33, "Zn": 0.07}, "charges_of_unlike_sites_e": {"Zn1": 0.02, "Zn2": 0.09}, "mean_basin_volumes_Å3": {"Co": 12.4, "Ni": 12.7, "Zn": 13.0}}, "structure": {"cell": {"a": 4.225, "c": 11.549}, "sites": [["Co", "2a", 0, 0, 0], ["Ni", "2b", 0, 0, 0.5], ["Zn", "4e", 0, 0, 0.2511], ["Zn", "8g", 0, 0.5, 0.1145]], "relaxed_in": "r²SCAN", "starting_structure": "a calculated one from the Alexandria database"}, "ground_state": {"method": "r²SCAN", "program": "our DFT code", "energy_above_hull_meV_per_atom": 82, "magnetic_order": "antiferromagnetic"}, "notes_on_the_results": {"notes": ["The remaining notes are on the crystal's structure and ground state.", "The crystal's relaxation moved far from the starting structure.", "The crystal's relaxation began in space group Fmmm with 8 atoms in the primitive cell, and ended within 0.03 Å of the higher symmetry of space group I4/mmm."]}, "run_times": {"this_property": ["Our DFT code, r²SCAN single point with Bader charges (16 atoms, 432 k-points, spin-polarised): 5.1 min on 16 vCPUs (Intel Xeon)."]}}